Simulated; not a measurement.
{"formula": "AgCoPtO4", "space_group": "Imma", "property": "surface energy and band edges", "of": {"face": "(0 0 1)", "terminations": ["half a plane of Ag, with 2 O at 0.66 Å beneath it as cut", "half a plane of Ag, with 2 O at 1.12 Å beneath it as cut"]}, "method": {"name": "r²SCAN+U (U = 2.3 eV on Co) on a slab, with HSE06 for the band edges that are marked so", "program": "dft", "known_error": "In our tests on ten faces, ionisation energies were on average 0.4 eV off in HSE06 and 0.8 in r²SCAN, and up to 1.1 and 1.7 too low (MgO), and seven faces' affinities 0.3 and 0.4 eV off on average, and up to 0.9 and 1.2; the surface energy is untested. No slab in those tests had a U."}, "notes": ["The slab has no spin, so any moment that Co would take up at the face is left out.", "The band edges given are the crystal's own.", "The surface stress is rough: in our test on one face of a metal, it went from 0.8 to 1.9 N/m with the mesh and the thickness.", "The cut leaves half of one plane on each side, and a face that ends in a whole plane can have very different values.", "The cut breaks 5.4 Ag–O (2.17 to 2.27 Å), 5.4 Co–O (1.94 Å) and 5.4 Pt–O (2.04 Å) bonds per nm², for the two new faces together.", "The slab's two sides differ, so its energy and stress are their means, and any pair of numbers is in the order of the terminations.", "With a U, the d or f electrons at a face may have several states, and no other was sought.", "The slab is bare and stoichiometric. A learned potential (PET-OMat) chose its cut and starting positions, from which r²SCAN+U relaxed it, with its middle held. A reconstruction may have been missed.", "The values leave out spin–orbit coupling.", "The remaining notes are on the crystal's structure and ground state.", "r²SCAN+U puts Cu's and Ag's filled d levels too high, so such a compound's gap is typically 0.8 to 1.5 eV too narrow, and can close."], "caution": "Some of these results are doubtful; see the notes after them.", "values": {"mean_surface_energy_J_per_m2": 1.46, "ionisation_energy_eV": [5.58, 5.46], "electron_affinity_eV": [4.27, 4.14], "ionisation_energy_hse06_eV": [6.46, 5.73], "electron_affinity_hse06_eV": [4.07, 3.34], "work_function_eV": [5.18, 5.05], "mean_tensile_surface_stress_averaged_over_directions_N_per_m": 0.8, "outer_atoms_move_out_from_slab_middle_A": [{"Ag": -0.26}, {"Ag": -0.31}]}, "structure": {"cell": {"a": 5.795, "b": 6.385, "c": 8.645}, "sites": [["Ag", "4e", 0, 0.25, 0.6561], ["Co", "4c", 0.25, 0.25, 0.25], ["Pt", "4a", 0, 0, 0], ["O", "8h", 0, 0.0546, 0.2328], ["O", "8i", 0.2186, 0.25, 0.0265]], "relaxed_in": "r²SCAN+U (U = 2.3 eV on Co)", "starting_structure": "a calculated one from the Alexandria database", "slab": {"atoms": 140, "thickness_A": 21.6, "surface_cell": {"a": 6.38, "b": 11.59, "gamma": 90.0}}}, "ground_state": {"method": "r²SCAN+U", "program": "dft", "energy_above_hull_meV_per_atom": 57, "magnetic_order": "none"}, "notes_on_the_results": {"notes": ["The slab has no gap, because its faces have states of their own or charge passes between them. Moments or a larger reconstruction could open a gap and lower the energy.", "The band edges in HSE06 rest on its gap for the crystal, of 2.39 eV. If this gap lies between the filled and the empty d levels of Co, HSE06 may overstate it, since in pyrite it sets such levels over 1 eV farther apart than GW does (Zhang and Jiang, 2021, Front. Chem. 9, 747972).", "HSE06 was run on a mesh that is coarse for a slab with no gap, so its band edges are less sure.", "HSE06 changes the step in potential across the face by 0.4 eV, far more than usual, so its band edges are less sure.", "The surface stress isn't converged with thickness: a thinner slab gives 1.1 N/m.", "Another cut of this face, which the learned potential puts about as low or lower, wasn't calculated to the end or failed a check."]}, "run_times": {"this_property": ["The learned potential PET-OMat, first guess at the structure, which DFT may not use (14 atoms): 7 s on 4 vCPUs (AMD EPYC).", "The learned potential PET-OMat, screening and relaxations of candidate slabs, 3 runs (at most 128 atoms): from 2.0 min (1 face) to 7.8 min (12 faces) on 16 vCPUs (Intel Xeon), summing to 12 min.", "r²SCAN+U single point, 23 runs: from 13 s (28 atoms, 128 k-points) to 7.3 min (140 atoms, 45 k-points, cell with vacuum) on 16 vCPUs, summing to 50 min.", "r²SCAN+U single point, 4 runs: from 9 s (14 atoms, 80 k-points) to 21 s (28 atoms, 48 k-points) on 4 vCPUs, summing to 54 s.", "r²SCAN+U relaxation in a fixed cell, 7 runs (cell with vacuum): from 44 s (84 atoms, 4 k-points, 6 steps) to 7.6 min (140 atoms, 24 k-points, 5 steps) on 16 vCPUs, summing to 23 min.", "HSE06 single point with band energies (14 atoms, 5×5×5 k-mesh, bands at 5 k-points): 25 s on 16 vCPUs (AMD EPYC).", "r²SCAN+U single point with band energies, 2 runs (14 atoms, bands at 1 k-point): 7 s (5×5×5 k-mesh) and 7 s (48 k-points) on 4 vCPUs.", "r²SCAN+U single point with band energies, 2 runs (140 atoms, cell with vacuum): 7.1 min (15 k-points, bands at 17 k-points) and 12 min (16 k-points, bands at 16 k-points) on 16 vCPUs (Intel Xeon).", "HSE06 single point, 3 runs (84 atoms, cell with vacuum): from 2.8 min (4 k-points) to 11 min (8 k-points) on 16 vCPUs, summing to 20 min.", "Together these used 33 vCPU-hours.", "These runs were for 6 cuts of its faces together."]}}